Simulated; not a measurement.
{"formula": "Ba7SrCu7CoO24", "space_group": "R3m", "property": "magnetic ground state among collinear orders", "method": {"name": "r²SCAN", "program": "dft", "known_error": "On oxides and halides that come out as metals without a U in our tests, it told rightly whether a magnet has a net moment or is an antiferromagnet in 25 of 44, and gave moments to 32 of 38 that have no magnetic order. Its competing phases and elements may have used any of our builds. Put on one zero, their energies agreed within 0.13 meV per atom in nine of ten, but about one magnetic run in fifty ended in another state."}, "notes": ["The moments are spins alone, and a site's is that within a sphere whose radius is about 0.4 of its atom's shortest bond.", "A label such as Cu1 counts that element's sites, in the structure's order.", "Moments that are too large can reverse the polarisation's sign, as they do in iron.", "In our tests r²SCAN made most magnetic metals' net moments too large, a few by over half. A weak moment can be several times too large, and even a large one may not be real.", "Without a U, r²SCAN can turn an insulating oxide or halide with moments into a metal."], "caution": "Some of these results are doubtful; see the notes after them.", "structure": {"cell": {"a": 11.124, "c": 13.615}, "sites": [["Ba", "3a", 0, 0, 0], ["Ba", "9b", 0.1659, 0.8341, 0.3322], ["Ba", "9b", 0.1675, 0.8325, 0.8329], ["Sr", "3a", 0, 0, 0.4968], ["Cu", "3a", 0, 0, 0.2496], ["Cu", "9b", 0.167, 0.833, 0.0827], ["Cu", "9b", 0.1664, 0.8336, 0.5823], ["Co", "3a", 0, 0, 0.7476], ["O", "9b", 0.079, 0.921, 0.6667], ["O", "9b", 0.0838, 0.9162, 0.1663], ["O", "9b", 0.2518, 0.7482, 0.0029], ["O", "9b", 0.2534, 0.7466, 0.4948], ["O", "18c", 0.001, 0.2446, 0.4995], ["O", "18c", 0.0828, 0.4156, 0.6652]], "relaxed_in": "r²SCAN", "starting_structure": "a calculated one from the Materials Project"}, "values": {"magnetic_order": "ferromagnetic", "kind_of_order_is_decided_in_this_method": true, "net_moment_μB_per_formula_unit": 5.54, "magnetisation_T": 0.13, "site_moments_μB": {"Cu1": -0.15, "Cu2": 0.13, "Cu3": -0.2, "Co": 2.17, "O1": 0.21, "O2": 0.1, "O3": 0.12, "O4": 0.2, "O5": 0.13, "O6": 0.11}, "spin_polarisation_at_fermi_level_percent": -55, "list_of_orders": [{"order": "parallel spins", "energy_meV_per_magnetic_atom": 0}, {"order": "spins opposed in all of the Co–Co pairs at 7.86 Å", "energy_meV_per_magnetic_atom": 34}, {"order": "spins opposed in 1/3 of the Co–Co pairs at 7.86 Å", "energy_meV_per_magnetic_atom": 70}, {"order": "no moments", "energy_meV_per_magnetic_atom": 1161}]}, "ground_state": {"method": "r²SCAN", "program": "dft", "energy_above_hull_meV_per_atom": 178}, "notes_on_the_results": {"notes": ["By their coarse meshes of k-points, the list's energies can be several meV off.", "The polarisation is averaged over about 0.1 eV, and is negative since it favours the minority spin.", "The pairs that O bridges at over 140° are Co–O–Cu at 3.92 Å (178°) and 3.95 Å (180°), all opposed.", "This is the lowest state found from 19 collinear starts. The list's distances and energies, per Co, are from rougher runs with fewer k-points, on the structure relaxed from parallel spins. With the full k-points, and relaxed only where that promised a gain, the best other state lies 64 meV per Co higher. The list leaves out further states, from +110 up."]}}